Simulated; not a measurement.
{"formula": "Sc2Zr2BiSb", "space_group": "I4mm", "property": "plasma frequency and Fermi velocity", "method": {"name": "r²SCAN", "program": "The DFT code and BoltzTraP2 26.3.1", "known_error": "In our tests on 28 metals, its plasma frequencies missed the measured ones by 13% in the median and were mostly too high, most of all in the magnets Fe and FeSn, at 1.7 and 2.6 times the measured."}, "notes": ["BoltzTraP2 interpolated the bands from 157 irreducible k-points. The sums over the Fermi surface are at 300 K, without spin–orbit coupling. The plasma frequency is Drude's, unscreened. All electrons are taken to have one mean free path λ, which isn't calculated. Correlations that make electrons heavier are left out."], "values": {"plasma_frequency_eV": 3.28, "rms_fermi_velocity_1e5_m_per_s": 3.05, "resistivity_times_mean_free_path_1e-16_ohm_m2": 15.3, "lowest_plasma_frequency_eV": 2.46, "highest_plasma_frequency_eV": 3.63, "resistivity_times_mean_free_path_along_best_axis_1e-16_ohm_m2": 12.3, "resistivity_times_mean_free_path_along_worst_axis_1e-16_ohm_m2": 29.0}, "structure": {"cell": {"a": 4.206, "c": 16.06}, "sites": [["Sc", "2a", 0, 0, 0], ["Sc", "2a", 0, 0, 0.3457], ["Zr", "4b", 0, 0.5, 0.1681], ["Bi", "2a", 0, 0, 0.8132], ["Sb", "2a", 0, 0, 0.5296]], "relaxed_in": "r²SCAN", "starting_structure": "a calculated one from the Open Quantum Materials Database"}, "ground_state": {"method": "r²SCAN", "program": "dft", "energy_above_hull_meV_per_atom": 11, "magnetic_order": "none"}, "notes_on_the_results": {"notes": ["The plasma frequency is 3.63 eV in the ab plane and 2.46 along c, with a root mean square of 3.28. On their own k-mesh, these sums have 1.05 states per eV and atom at the Fermi level.", "The resistivity times λ is 12.3 × 10⁻¹⁶ Ω m² in the ab plane and 29.0 along c, with a harmonic mean of 15.3."]}, "run_times": {"this_property": ["r²SCAN single point with band energies, 2 runs (6 atoms, 400 k-points): 18 s (bands at 60 k-points) and 27 s (bands at 157 k-points) on 4 vCPUs (AMD EPYC).", "r²SCAN single point with band energies (6 atoms, 400 k-points, bands at 320 k-points): 15 s on 16 vCPUs (AMD EPYC).", "BoltzTraP2, band interpolation and Boltzmann transport, 2 runs (6 atoms, 6 bands): 3 s (60 irreducible k-points) and 4 s (157 irreducible k-points) on 4 vCPUs (AMD EPYC).", "Together these used 7.5 vCPU-minutes."]}}